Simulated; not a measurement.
{"formula": "Au3NbTe2Se2", "space_group": "Cmm2", "property": "band gap under pressure", "method": {"name": "r²SCAN+rVV10, from cells of slightly less and more volume with the shape and atoms relaxed, at 0 K", "program": "dft", "known_error": "In our tests of r²SCAN on nine mostly stiff crystals without moments, the gap's dE/d ln V was on average 1.0 eV from the measured one and its dE/dP 7 meV per GPa, though a soft crystal's error per GPa can be many times that."}, "notes": ["The slopes leave out spin–orbit coupling, which can change them.", "The remaining notes are on the crystal's structure and ground state.", "Without spin–orbit coupling, a narrow gap in r²SCAN+rVV10 of a compound of Sb, Te, Hg or Tl can be too wide as well as too narrow."], "caution": "Some of these results are doubtful; see the notes after them.", "values": {"gap_slope_with_pressure_meV_per_GPa": 65.0, "gap_slope_with_log_volume_eV": -2.3, "least_direct_gap_slope_with_log_volume_eV": 0.25, "hydrostatic_bulk_modulus_GPa": 35.4}, "structure": {"cell": {"a": 8.468, "b": 8.817, "c": 6.085}, "sites": [["Au", "2a", 0, 0, 0], ["Au", "4c", 0.25, 0.25, 0.4862], ["Nb", "2a", 0, 0, 0.495], ["Te", "4d", 0.2668, 0, 0.2345], ["Se", "4e", 0, 0.2304, 0.7309]], "relaxed_in": "r²SCAN+rVV10", "starting_structure": "a calculated one from the Open Quantum Materials Database"}, "ground_state": {"method": "r²SCAN+rVV10", "program": "dft", "energy_above_hull_meV_per_atom": 129, "band_gap_eV": 1.0, "band_gap_with_spin_orbit_eV": 0.96, "magnetic_order": "none"}, "notes_on_the_results": {"notes": ["With 2% less and more volume (steps of 0.02 in ln V), and the shape and atoms relaxed, the pressure changes by +0.74 and −0.68 GPa, which is a bulk modulus of 35.4 GPa. Each 1% of volume changes a by 0.30%, b by 0.34% and c by 0.36%.", "The r²SCAN+rVV10 gap changes by +44 meV when squeezed and by −48 meV when stretched, so dE/d ln V is −2.30 eV and dE/dP is 65.0 meV per GPa.", "The least direct gap changes by −6 meV when squeezed and by +5 meV when stretched, so its dE/d ln V is 0.25 eV and its dE/dP is −7.1 meV per GPa.", "A slope of under 1 eV in the volume is within the method's error, so even its sign is unsure."]}, "run_times": {"this_property": ["r²SCAN+rVV10 relaxation in a fixed cell, 6 runs (8 atoms, 180 k-points): from 12 s (5 steps) to 24 s (3 steps) on 16 vCPUs, summing to 1.8 min.", "r²SCAN+rVV10 single point with band energies, 3 runs (8 atoms, bands at 37 k-points): from 13 s (48 k-points) to 14 s (36 k-points) on 4 vCPUs (AMD EPYC), summing to 41 s.", "Together these used 31 vCPU-minutes."]}}